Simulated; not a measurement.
{"formula": "Mn2OF2", "space_group": "P1", "property": "band gap", "method": {"name": "HSE06, without phonons or spin–orbit coupling", "program": "dft", "known_error": "We have no test on such magnets, and in our tests on 44 magnetic insulators of 3d metals HSE06 missed the measured gap by 0.7 eV on average."}, "notes": ["The least direct gap is taken within one spin.", "HSE06's band edges were sought on its k-mesh, at points where the ground state's bands lie at or near their edges, and where its own levels pointed to a narrower gap. So a place that symmetry doesn't fix is usually taken from those bands, and is only rough.", "Excitations within a partly filled d shell can absorb light far below this gap.", "Coordinates of k are in the reciprocal axes of the conventional cell.", "The remaining notes are on the crystal's structure and ground state.", "r²SCAN+U can choose the wrong magnetic order, or give one to a crystal that really has none."], "values": {"band_gap_eV": 2.73, "gap_type": "between opposite spins", "valence_top_at": "near k = (−0.27, 0.2, 0.4)", "conduction_bottom_at": "Γ", "least_direct_gap_eV": 2.78, "least_direct_gap_at": "Γ", "sizes_of_the_largest_moments_within_atomic_spheres_μB": {"Mn": 4.19}}, "structure": {"cell": {"a": 8.673, "b": 8.735, "c": 8.762, "alpha": 109.5, "beta": 109.48, "gamma": 109.15}, "sites": [["Mn", "1a", 0, 0, 0], ["Mn", "1a", 0, 0.247, 0.7869], ["Mn", "1a", 0.0027, 0.7388, 0.2729], ["Mn", "1a", 0.0509, 0.4842, 0.5818], ["Mn", "1a", 0.2383, 0.7013, 0.0044], ["Mn", "1a", 0.2419, 0.4094, 0.2236], ["Mn", "1a", 0.298, 0.9558, 0.7707], ["Mn", "1a", 0.3095, 0.2619, 0.5198], ["Mn", "1a", 0.4706, 0.9525, 0.4599], ["Mn", "1a", 0.4816, 0.183, 0.2309], ["Mn", "1a", 0.5035, 0.7036, 0.7775], ["Mn", "1a", 0.5546, 0.4703, 0.0349], ["Mn", "1a", 0.7404, 0.1975, 0.0222], ["Mn", "1a", 0.7425, 0.9793, 0.2888], ["Mn", "1a", 0.7655, 0.5045, 0.7936], ["Mn", "1a", 0.7942, 0.7525, 0.5042], ["O", "1a", 0.248, 0.1767, 0.2475], ["O", "1a", 0.2924, 0.7376, 0.8055], ["O", "1a", 0.476, 0.9378, 0.2251], ["O", "1a", 0.5003, 0.2052, 0.0059], ["O", "1a", 0.5157, 0.4773, 0.7889], ["O", "1a", 0.766, 0.7469, 0.2582], ["O", "1a", 0.9701, 0.2237, -0.0007], ["O", "1a", 0.9789, 0.4685, 0.7772], ["F", "1a", -0.0049, 0.6647, 0.485], ["F", "1a", 0.0202, 0.7822, 0.0515], ["F", "1a", 0.0534, 0.2031, 0.5404], ["F", "1a", 0.0643, 0.9917, 0.7656], ["F", "1a", 0.2298, 0.6741, 0.2802], ["F", "1a", 0.2501, 0.9935, 0.5177], ["F", "1a", 0.2559, 0.4911, 0.4866], ["F", "1a", 0.2986, 0.4649, 0.0116], ["F", "1a", 0.5294, 0.941, 0.7109], ["F", "1a", 0.5448, 0.4968, 0.3404], ["F", "1a", 0.5735, 0.2408, 0.5403], ["F", "1a", 0.7479, 0.9431, 0.037], ["F", "1a", 0.7505, 0.9917, 0.5587], ["F", "1a", 0.7584, 0.7343, 0.7299], ["F", "1a", 0.8052, 0.261, 0.3157], ["F", "1a", 0.8191, 0.4648, 0.0391]], "relaxed_in": "r²SCAN+U (U = 1.7 eV on Mn)", "starting_structure": "a calculated one from the Materials Project"}, "ground_state": {"method": "r²SCAN+U", "program": "dft", "energy_above_hull_meV_per_atom": 50, "band_gap_eV": 1.71, "magnetic_order": "ferrimagnetic"}, "notes_on_the_results": {"notes": ["The valence top is in the spin of the positive moments, and the conduction bottom in the other.", "The remaining notes are on the crystal's structure and ground state.", "Its opposed Mn moments are equal, as in an antiferromagnet, and it counts as ferrimagnetic only because no symmetry relates their sites."]}, "run_times": {"this_property": ["HSE06 single point with band energies (40 atoms, 18 k-points, bands at 7 k-points, spin-polarised): 3.2 min on 32 vCPUs (Intel Xeon)."]}}